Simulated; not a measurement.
{"formula": "LaGeN2", "space_group": "C2/c", "property": "electric field gradients and quadrupole couplings", "method": {"name": "r²SCAN", "program": "dft", "known_error": "In our tests on 74 crystals, 83 quadrupole couplings of various elements lay typically 10% from the measured ones, and within 25% four times in five, though small ones can be far off."}, "notes": ["The gradients are for atoms at rest. Vzz is the tensor's principal value of largest size. A coupling is the size of eQVzz/h, for the isotope's tabulated quadrupole moment Q (Stone, IAEA, INDC(NDS)-0833, 2021). A site's number counts its element's sites in the structure's order.", "The remaining notes are on the crystal's structure and ground state.", "The gap in r²SCAN is typically 20 to 30% too narrow, by our tests."], "caution": "Some of these results are doubtful; see the notes after them.", "structure": {"cell": {"a": 13.992, "b": 6.973, "c": 12.274, "beta": 121.07}, "sites": [["La", "8f", 0.1391, 0.0663, 0.4662], ["La", "8f", 0.1464, 0.3971, 0.1579], ["Ge", "8f", 0.0924, 0.1504, 0.6988], ["Ge", "8f", 0.1009, 0.4487, 0.8853], ["N", "4e", 0, 0.3964, 0.25], ["N", "4e", 0, 0.9668, 0.25], ["N", "8f", 0.0218, 0.2956, 0.9399], ["N", "8f", 0.1917, 0.333, 0.832], ["N", "8f", 0.1909, 0.403, 0.5287]], "relaxed_in": "r²SCAN", "starting_structure": "a calculated one from the Alexandria database"}, "values": {"sites": {"La1": {"Vzz_1e21_V_per_m2": -20.0, "asymmetry": 0.28, "isotope": "139La", "quadrupole_coupling_size_MHz": 99.7, "highest_NQR_line_MHz": 21.2}, "La2": {"Vzz_1e21_V_per_m2": -16.6, "asymmetry": 0.83, "isotope": "139La", "quadrupole_coupling_size_MHz": 82.7, "highest_NQR_line_MHz": 16.4}, "Ge1": {"Vzz_1e21_V_per_m2": -14.1, "asymmetry": 0.02, "isotope": "73Ge", "quadrupole_coupling_size_MHz": 66.6, "highest_NQR_line_MHz": 11.1}, "Ge2": {"Vzz_1e21_V_per_m2": 3.19, "asymmetry": 0.32, "isotope": "73Ge", "quadrupole_coupling_size_MHz": 15.1, "highest_NQR_line_MHz": 2.5}, "N1": {"Vzz_1e21_V_per_m2": 4.36, "asymmetry": 0.86, "Vzz_axis": "at 35° to its shortest bond (to Ge)", "isotope": "14N", "quadrupole_coupling_size_MHz": 2.15, "highest_NQR_line_MHz": 2.08}, "N2": {"Vzz_1e21_V_per_m2": 5.66, "asymmetry": 0.25, "Vzz_axis": "at 26° to its shortest bond (to Ge)", "isotope": "14N", "quadrupole_coupling_size_MHz": 2.8, "highest_NQR_line_MHz": 2.27}, "N3": {"Vzz_1e21_V_per_m2": 4.18, "asymmetry": 0.39, "Vzz_axis": "at 21° to its shortest bond (to Ge)", "isotope": "14N", "quadrupole_coupling_size_MHz": 2.07, "highest_NQR_line_MHz": 1.75}, "N4": {"Vzz_1e21_V_per_m2": -4.06, "asymmetry": 0.8, "Vzz_axis": "at 83° to its shortest bond (to Ge)", "isotope": "14N", "quadrupole_coupling_size_MHz": 2.01, "highest_NQR_line_MHz": 1.91}, "N5": {"Vzz_1e21_V_per_m2": 4.72, "asymmetry": 0.01, "Vzz_axis": "towards a neighbouring Ge", "isotope": "14N", "quadrupole_coupling_size_MHz": 2.33, "highest_NQR_line_MHz": 1.76}}}, "ground_state": {"method": "r²SCAN", "program": "dft", "energy_above_hull_meV_per_atom": 64, "magnetic_order": "none"}, "notes_on_the_results": {"notes": ["By Löwdin's projections, N1's p orbital along the axis of Vzz holds 1.30 electrons, and the two across it 1.51 each on average; N2's p orbital along the axis of Vzz holds 1.27 electrons, and the two across it 1.50 each on average; N5's p orbital along the axis of Vzz holds 1.31 electrons, and the two across it 1.45 each on average. These counts move charge from anions to cations, so they compare only between sites with like neighbours, and to about 0.03 electron. In our tests such counts followed large changes of a gradient, but not always those of about 10%.", "Where the asymmetry is near 1, Vzz's sign and axis say little.", "The remaining notes are on the crystal's structure and ground state.", "The crystal's relaxation moved far from the starting structure."]}, "run_times": {"this_property": ["r²SCAN single point with electric field gradients (32 atoms, 81 k-points): 23 s on 16 vCPUs (Intel Xeon).", "r²SCAN single point (32 atoms, 81 k-points): 50 s on 16 vCPUs (Intel Xeon).", "Together these used 19 vCPU-minutes."]}}